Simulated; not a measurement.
{"formula": "Cu6Zn", "space_group": "R-3", "property": "electric field gradients and quadrupole couplings", "method": {"name": "r²SCAN", "program": "dft", "known_error": "In our tests on 74 crystals, 83 quadrupole couplings of various elements lay typically 10% from the measured ones, and within 25% four times in five, though small ones can be far off."}, "notes": ["The gradients are for atoms at rest. Vzz is the tensor's principal value of largest size. A coupling is the size of eQVzz/h, for the isotope's tabulated quadrupole moment Q (Stone, IAEA, INDC(NDS)-0833, 2021)."], "caution": "Some of these results are doubtful; see the notes after them.", "structure": {"cell": {"a": 10.702, "c": 2.487}, "sites": [["Cu", "18f", 0.0492, 0.2405, 0.6535], ["Zn", "3a", 0, 0, 0]], "relaxed_in": "r²SCAN", "starting_structure": "a calculated one from the Alexandria database"}, "values": {"sites": {"Cu": {"Vzz_1e21_V_per_m2": 0.83, "asymmetry": 0.53, "Vzz_axis": "at right angles to c", "isotope": "63Cu", "quadrupole_coupling_size_MHz": 4.39, "highest_NQR_line_MHz": 2.3}, "Zn": {"Vzz_1e21_V_per_m2": 0.93, "asymmetry": 0.0, "isotope": "67Zn", "quadrupole_coupling_size_MHz": 2.73, "highest_NQR_line_MHz": 0.819}}}, "ground_state": {"method": "r²SCAN", "program": "dft", "energy_above_hull_meV_per_atom": 42, "magnetic_order": "none"}, "notes_on_the_results": {"notes": ["At Cu, a coarser mesh of k-points changes the gradient by 6%.", "By Löwdin's projections, Cu's d orbitals hold 9.81 electrons, and dxy + dx²−y² − (dxz + dyz)/2 − dz² is 0.00, with z along the axis of Vzz. These counts move charge from anions to cations, so they compare only between sites with like neighbours, and to about 0.03 electron. A positive imbalance makes Vzz more positive, but uneven p orbitals, which aren't counted, often outweigh it.", "At Zn, a coarser mesh of k-points may change the gradient by up to a quarter, or by 0.04 × 10²¹ V/m² where it is small.", "The remaining notes are on the crystal's structure and ground state.", "Another structure of this formula, one built by analogy with a form of LiCu₆, in space group R-3 too but with its atoms arranged differently, lies 40 meV per atom below the crystal."]}, "run_times": {"this_property": ["r²SCAN single point with electric field gradients, 2 runs (7 atoms): 11 s (2,160 k-points) and 21 s (5,120 k-points) on 16 vCPUs.", "r²SCAN single point (7 atoms, 1,280 k-points): 18 s on 4 vCPUs (AMD EPYC).", "Together these used 9.7 vCPU-minutes."]}}